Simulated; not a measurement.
{"formula": "Mg2Co5SnB2", "space_group": "P4/mbm", "property": "electric field gradients and quadrupole couplings", "method": {"name": "r²SCAN", "program": "dft", "known_error": "In our tests on 74 crystals, none a known magnet or with a U, 83 quadrupole couplings lay typically 10% from the measured ones, but small ones can be far off, and in four salts with nearly degenerate d orbitals Fe's Mössbauer splittings were mostly 1.6 to 3 times too large."}, "notes": ["The gradients are for atoms at rest. Vzz is the tensor's principal value of largest size. A coupling is the size of eQVzz/h, for the isotope's tabulated quadrupole moment Q (Stone, IAEA, INDC(NDS)-0833, 2021). A site's number counts its element's sites in the structure's order.", "Spin–orbit coupling is left out, which can move the gradients at and beside Sn. In our tests it moved some heavy elements' by next to nothing, and Bi's in Bi₂Se₃ by over half.", "At Mg, Co1, Co2 and Sn, a coarser mesh of k-points may change the gradient by up to a quarter, or by 0.04 × 10²¹ V/m² where it is small.", "The remaining notes are on the crystal's structure and ground state.", "r²SCAN puts the magnetic metals Cr, Fe and Co too low in energy beside many of their compounds, so one that has been made can seem unstable, most of all where that element is among its competing phases.", "r²SCAN can give a metal moments that are too large, or that the real one lacks, and can choose the wrong order."], "caution": "Some of these results are doubtful; see the notes after them.", "values": {"sites": {"Mg": {"Vzz_1e21_V_per_m2": 0.59, "asymmetry": 0.01, "isotope": "25Mg", "quadrupole_coupling_size_MHz": 2.83, "highest_NQR_line_MHz": 0.848}, "Co1": {"Vzz_1e21_V_per_m2": 3.11, "asymmetry": 0.15, "isotope": "59Co", "quadrupole_coupling_size_MHz": 31.6, "highest_NQR_line_MHz": 6.75}, "Co2": {"Vzz_1e21_V_per_m2": -1.94, "asymmetry": 0.25, "isotope": "59Co", "quadrupole_coupling_size_MHz": 19.7, "highest_NQR_line_MHz": 4.19}, "Sn": {"Vzz_1e21_V_per_m2": 11.6, "asymmetry": 0.03}, "B": {"Vzz_1e21_V_per_m2": -0.41, "asymmetry": 0.91, "isotope": "11B", "quadrupole_coupling_size_MHz": 0.402, "highest_NQR_line_MHz": 0.227}}}, "structure": {"cell": {"a": 8.881, "c": 2.893}, "sites": [["Mg", "4g", 0.1763, 0.6763, 0], ["Co", "2c", 0, 0.5, 0.5], ["Co", "8j", 0.0704, 0.2297, 0.5], ["Sn", "2a", 0, 0, 0], ["B", "4g", 0.3814, 0.8814, 0]], "relaxed_in": "r²SCAN", "starting_structure": "a calculated one from the Alexandria database"}, "ground_state": {"method": "r²SCAN", "program": "dft", "energy_above_hull_meV_per_atom": 80, "magnetic_order": "ferrimagnetic", "kind_of_order_is_decided_in_this_method": false}, "notes_on_the_results": {"notes": ["By Löwdin's projections, B's p orbital along the axis of Vzz holds 0.96 electrons, and the two across it 0.99 each on average. These counts move charge from anions to cations, so they compare only between sites with like neighbours, and to about 0.03 electron. In our tests an imbalance of under 0.2 electron followed the gradient poorly.", "The gradients are those of the magnetic state, whose order, uneven filling of the orbitals or slight distortion can give a site a gradient or an asymmetry that the structure's symmetry forbids. Where it makes a site's atoms differ, the largest is given. Vzz runs from +0.56 to +0.59 at Mg, from +2.47 to +3.11 at Co1 and from −1.94 to −1.15 at Co2. An NQR line leaves out the hyperfine field of that order, which would split it.", "Where the asymmetry is near 1, Vzz's sign and axis say little."]}, "run_times": {"this_property": ["r²SCAN single point with electric field gradients, 2 runs (20 atoms, spin-polarised): 3.8 min (384 k-points) and 4.9 min (750 k-points) on 16 vCPUs (AMD EPYC).", "r²SCAN single point (20 atoms, 384 k-points, spin-polarised): 3.7 min on 16 vCPUs (AMD EPYC).", "Together these used 3.3 vCPU-hours."]}}